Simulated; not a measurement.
{"formula": "BiPdScSe3", "space_group": "P2_1/m", "property": "electric field gradients and quadrupole couplings", "method": {"name": "r²SCAN+rVV10", "program": "dft", "known_error": "In our tests on 74 crystals, 83 quadrupole couplings of various elements lay typically 10% from the measured ones, and within 25% four times in five, though small ones can be far off."}, "notes": ["The gradients are for atoms at rest. Vzz is the tensor's principal value of largest size. A coupling is the size of eQVzz/h, for the isotope's tabulated quadrupole moment Q (Stone, IAEA, INDC(NDS)-0833, 2021, and for Bi arXiv:2503.19488). A site's number counts its element's sites in the structure's order. The gradients are calculated with harder PAW data than usual, which can change the gradients at elements other than Bi by about a tenth.", "Spin–orbit coupling is left out, which can move the gradients at and beside Bi. In our tests it moved some heavy elements' by next to nothing, and Bi's in Bi₂Se₃ by over half.", "The remaining notes are on the crystal's structure and ground state.", "The ground state's two gaps alone don't show whether spin–orbit coupling has inverted the bands.", "Without spin–orbit coupling, the gap in r²SCAN+rVV10 of a compound of Pb, Bi or Po can be far wider than the real one, as it is in PbTe and Bi₂Te₃."], "structure": {"cell": {"a": 7.681, "b": 3.87, "c": 9.382, "beta": 101.19}, "sites": [["Bi", "2e", 0.1581, 0.25, 0.3144], ["Pd", "2e", 0.0842, 0.25, 0.6026], ["Sc", "2e", 0.6569, 0.25, 0.1525], ["Se", "2e", 0.0999, 0.25, 0.8751], ["Se", "2e", 0.587, 0.25, 0.8563], ["Se", "2e", 0.6967, 0.25, 0.4516]], "relaxed_in": "r²SCAN+rVV10", "starting_structure": "a calculated one from the Open Quantum Materials Database"}, "values": {"sites": {"Bi": {"Vzz_1e21_V_per_m2": -37.4, "asymmetry": 0.53, "Vzz_axis": "at 27° to its shortest bond (to Pd)", "isotope": "209Bi", "quadrupole_coupling_size_MHz": 382, "highest_NQR_line_MHz": 62.1}, "Pd": {"Vzz_1e21_V_per_m2": null}, "Sc": {"Vzz_1e21_V_per_m2": 1.5, "asymmetry": 0.23, "isotope": "45Sc", "quadrupole_coupling_size_MHz": 7.99, "highest_NQR_line_MHz": 1.7}, "Se1": {"Vzz_1e21_V_per_m2": 23.2, "asymmetry": 0.39}, "Se2": {"Vzz_1e21_V_per_m2": 4.36, "asymmetry": 0.26}, "Se3": {"Vzz_1e21_V_per_m2": 18.7, "asymmetry": 0.6}}}, "ground_state": {"method": "r²SCAN+rVV10", "program": "dft", "energy_above_hull_meV_per_atom": 92, "magnetic_order": "none"}, "notes_on_the_results": {"notes": ["In 10²¹ V/m², Vzz comes out as +4.71 (asymmetry 0.59) at Pd. That isn't given as a value, since it's what is left of large parts that cancel, on which our codes have disagreed.", "By Löwdin's projections, Bi's p orbital along the axis of Vzz holds 0.93 electrons, and the two across it 0.76 each on average. These counts move charge from anions to cations, so they compare only between sites with like neighbours, and to about 0.03 electron. In our tests an imbalance of under 0.2 electron followed the gradient poorly."]}, "run_times": {"this_property": ["r²SCAN+rVV10 single point with electric field gradients (12 atoms, 140 k-points, 800 eV cutoff): 38 s on 16 vCPUs (Intel Xeon).", "r²SCAN+rVV10 single point (12 atoms, 140 k-points): 18 s on 16 vCPUs (Intel Xeon).", "Together these used 15 vCPU-minutes."]}}